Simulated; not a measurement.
{"formula": "HfZr3N", "space_group": "Pmn2_1", "property": "surface energy and work function", "of": {"face": "(1 0 0)", "terminations": ["2 Zr, with HfZrN at 1.63 Å beneath it as cut", "HfZrN, with 2 Zr at 1.63 Å beneath it as cut"]}, "method": {"name": "r²SCAN on a slab", "program": "dft", "known_error": "In our r²SCAN tests, work functions were 0.2 eV too low on average and up to 0.7 (37 faces of 16 crystals), and five elements' mean surface energies within 21% of measurement; compounds' are untested."}, "notes": ["The surface stress is rough: in our test on one face of a metal, it went from 0.8 to 1.9 N/m with the mesh and the thickness.", "The cut breaks 20.4 Hf–Zr (3.16 to 3.38 Å), 20.4 Zr–Zr (3.18 to 3.36 Å) and 6.8 Zr–N (2.26 Å) bonds per nm², for the two new faces together.", "The slab's two sides differ, so its energy and stress are their means, and any pair of numbers is in the order of the terminations.", "The slab is bare and stoichiometric. A learned potential (PET-OMat) chose its cut and starting positions, from which r²SCAN relaxed it, with its middle held. A reconstruction may have been missed, and no other thickness was tried.", "The values leave out spin–orbit coupling."], "values": {"mean_surface_energy_J_per_m2": 2.09, "work_function_eV": [3.09, 3.11], "mean_tensile_surface_stress_averaged_over_directions_N_per_m": 2.1, "outer_atoms_move_out_from_slab_middle_A": [{"Zr": -0.14}, {"Hf": -0.05, "Zr": -0.03, "N": -0.17}]}, "structure": {"cell": {"a": 6.534, "b": 5.662, "c": 5.19}, "sites": [["Hf", "2a", 0, 0.1755, 0], ["Zr", "2a", 0, 0.828, 0.4912], ["Zr", "4b", 0.2498, 0.3462, 0.496], ["N", "2a", 0, 0.4972, 0.2438]], "relaxed_in": "r²SCAN", "starting_structure": "a calculated one from the Alexandria database", "slab": {"atoms": 20, "thickness_A": 13.1, "surface_cell": {"a": 5.19, "b": 5.66, "gamma": 90.0}}}, "ground_state": {"method": "r²SCAN", "program": "dft", "energy_above_hull_meV_per_atom": 17, "magnetic_order": "none"}, "run_times": {"this_property": ["The learned potential PET-OMat, first guess at the structure, which DFT may not use (10 atoms): 15 s on 4 vCPUs (AMD EPYC).", "The learned potential PET-OMat, screening and relaxations of candidate slabs, 3 runs (at most 112 atoms): from 50 s (1 face) to 3.5 min (14 faces) on 16 vCPUs, summing to 5.2 min.", "r²SCAN relaxation in a fixed cell, 4 runs (cell with vacuum): from 47 s (30 atoms, 42 k-points, 5 steps) to 4.7 min (60 atoms, 24 k-points, 6 steps) on 16 vCPUs (AMD EPYC), summing to 7.8 min.", "r²SCAN single point, 6 runs: from 27 s (10 atoms, 1,100 k-points) to 2.6 min (60 atoms, 45 k-points, cell with vacuum) on 16 vCPUs (AMD EPYC), summing to 7.0 min.", "r²SCAN single point, 2 runs (10 atoms): 57 s (1,170 k-points) and 2.6 min (1,188 k-points) on 4 vCPUs.", "Together these used 5.6 vCPU-hours.", "These runs were for 4 cuts of its faces together."]}}